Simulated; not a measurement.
{"formula": "SrAuSi3", "space_group": "I4mm", "property": "formation and cohesive energy", "units": {"formation energy": "eV per atom", "cohesive energy": "eV per atom"}, "notes": ["These energies are for 0 K, without zero-point motion, and without spin–orbit coupling unless their method names it.", "The starting structure is a calculated one from the Materials Project, with 5 atoms in the primitive cell.", "A method without structure_from relaxed the crystal itself. Its time sums all of its runs on this crystal, with any search of magnetic orders. A method with structure_from starts from that ground state, whose runs its time leaves out, and so does one with relaxed_again_from, which then relaxes the crystal by its own method. Runs on elements and free atoms, which many crystals share, are mostly left out too. Machines differ, so like runs' times can differ severalfold. K-points are counted before symmetry."], "calculated": {"the local density approximation": [{"method": "LDA", "program": "our DFT code", "notes": ["Its PAW files were made for PBE, and in tests two programs' LDA formation energies typically differed by 0.01 eV per atom, and by 0.02 in oxides."], "values": {"formation energy": -0.477}, "vCPU_hours": 0.066, "longest_run": "Our DFT code, LDA relaxation (5 atoms, 972 k-points, 4 steps): 14 s on 4 vCPUs (AMD EPYC)"}], "GGAs": [{"method": "AM05", "program": "VASP 6.6.1", "values": {"formation energy": -0.442}}, {"method": "BLYP", "program": "our DFT code", "values": {"formation energy": -0.247}, "vCPU_hours": 0.068, "longest_run": "Our DFT code, BLYP relaxation (5 atoms, 864 k-points, 4 steps): 14 s on 4 vCPUs (AMD EPYC)"}, {"method": "PBE", "program": "our DFT code", "values": {"formation energy": -0.37}, "vCPU_hours": 0.06, "longest_run": "Our DFT code, PBE single point with band energies (5 atoms, 512 k-points, bands at 199 k-points): 12 s on 4 vCPUs (AMD EPYC)"}, {"method": "PBEsol", "program": "our DFT code", "values": {"formation energy": -0.451}, "vCPU_hours": 0.064, "longest_run": "Our DFT code, PBEsol relaxation (5 atoms, 972 k-points, 4 steps): 14 s on 4 vCPUs (AMD EPYC)"}, {"method": "revPBE", "program": "our DFT code", "values": {"formation energy": -0.338}, "vCPU_hours": 0.067, "longest_run": "Our DFT code, revPBE relaxation (5 atoms, 864 k-points, 4 steps): 14 s on 4 vCPUs (AMD EPYC)", "notes_on_the_results": {"notes": ["Its formation energy is from fcc Sr (space group Fm-3m, ferromagnetic in revPBE, unlike the real metal), fcc Au (space group Fm-3m) and Si (space group Fd-3m)."]}}, {"method": "RPBE", "program": "our DFT code", "values": {"formation energy": -0.325}, "vCPU_hours": 0.057, "longest_run": "Our DFT code, RPBE single point with band energies (5 atoms, 432 k-points, bands at 199 k-points): 15 s on 4 vCPUs (AMD EPYC)", "notes_on_the_results": {"notes": ["Its formation energy is from fcc Sr (space group Fm-3m, ferromagnetic in RPBE, unlike the real metal), fcc Au (space group Fm-3m) and Si (space group Fd-3m)."]}}], "GGAs with dispersion forces": [{"method": "BEEF-vdW", "program": "VASP 6.6.1", "values": {"formation energy": -0.291}}, {"method": "optB86b-vdW", "program": "VASP 6.6.1", "values": {"formation energy": -0.398}}, {"method": "optB88-vdW", "program": "VASP 6.6.1", "values": {"formation energy": -0.352}}, {"method": "PBE+D3", "program": "our DFT code", "values": {"formation energy": -0.426}, "vCPU_hours": 0.064, "longest_run": "Our DFT code, PBE+D3 relaxation (5 atoms, 972 k-points, 4 steps): 14 s on 4 vCPUs (AMD EPYC)"}, {"method": "rev-vdW-DF2", "program": "VASP 6.6.1", "values": {"formation energy": -0.391}}, {"method": "revPBE+D3", "program": "our DFT code", "values": {"formation energy": -0.437}, "vCPU_hours": 0.049, "longest_run": "Our DFT code, revPBE+D3 single point with band energies (5 atoms, 512 k-points, bands at 210 k-points): 10 s on 4 vCPUs (AMD EPYC)"}, {"method": "rVV10", "program": "VASP 6.6.1", "values": {"formation energy": -0.291}}, {"method": "vdW-DF-cx", "program": "VASP 6.6.1", "values": {"formation energy": -0.429}}, {"method": "vdW-DF2", "program": "VASP 6.6.1", "values": {"formation energy": -0.172}}, {"method": "vdW-DF3-opt2", "program": "VASP 6.6.1", "values": {"formation energy": -0.4}}], "meta-GGAs": [{"method": "LAK", "program": "VASP 6.6.1", "values": {"formation energy": -0.205}}, {"method": "MS2", "program": "VASP 6.6.1", "values": {"formation energy": -0.251}}, {"method": "revTPSS", "program": "VASP 6.6.1", "notes": ["In our tests this functional took one or more elements, which it isn't run on, to energies that seem too low by over 0.1 eV per atom. A compound could do the same."], "values": {"formation energy": -0.414}}, {"method": "r²SCAN", "program": "our DFT code", "values": {"formation energy": -0.377, "cohesive energy": 4.22}, "vCPU_hours": 0.079, "longest_run": "Our DFT code, r²SCAN single point with band energies (5 atoms, 512 k-points, bands at 199 k-points): 14 s on 4 vCPUs (AMD EPYC)", "notes_on_the_results": {"notes": ["Its formation energy is from fcc Sr (space group Fm-3m, ferromagnetic in r²SCAN, unlike the real metal; the moments lower it by about 8 meV per atom), fcc Au (space group Fm-3m) and Si (space group Fd-3m)."]}}, {"method": "r²SCAN", "program": "VASP 6.6.1", "values": {"formation energy": -0.371, "cohesive energy": 4.21}, "notes_on_the_results": {"notes": ["Its formation energy is from fcc Sr (space group Fm-3m, ferromagnetic in r²SCAN, unlike the real metal; the moments lower it by about 8 meV per atom), fcc Au (space group Fm-3m) and Si (space group Fd-3m)."]}}, {"method": "r²SCAN+D3", "program": "our DFT code", "values": {"formation energy": -0.405}, "vCPU_hours": 0.068, "longest_run": "Our DFT code, r²SCAN+D3 single point with band energies (5 atoms, 512 k-points, bands at 199 k-points): 14 s on 4 vCPUs (AMD EPYC)", "notes_on_the_results": {"notes": ["Its formation energy is from fcc Sr (space group Fm-3m, ferromagnetic in r²SCAN+D3, unlike the real metal; the moments lower it by about 8 meV per atom), fcc Au (space group Fm-3m) and Si (space group Fd-3m)."]}}, {"method": "r²SCAN+D4", "program": "our DFT code", "values": {"formation energy": -0.381}, "vCPU_hours": 0.068, "longest_run": "Our DFT code, r²SCAN+D4 single point with band energies (5 atoms, 512 k-points, bands at 199 k-points): 18 s on 4 vCPUs (AMD EPYC)", "notes_on_the_results": {"notes": ["Its formation energy is from fcc Sr (space group Fm-3m, ferromagnetic in r²SCAN+D4, unlike the real metal; the moments lower it by about 8 meV per atom), fcc Au (space group Fm-3m) and Si (space group Fd-3m)."]}}, {"method": "r²SCAN+rVV10", "program": "our DFT code", "values": {"formation energy": -0.393, "cohesive energy": 4.43}, "vCPU_hours": 0.086, "longest_run": "Our DFT code, r²SCAN+rVV10 single point with band energies (5 atoms, 512 k-points, bands at 199 k-points): 19 s on 4 vCPUs (AMD EPYC)", "notes_on_the_results": {"notes": ["Its formation energy is from fcc Sr (space group Fm-3m, ferromagnetic in r²SCAN+rVV10, unlike the real metal; the moments lower it by about 8 meV per atom), fcc Au (space group Fm-3m) and Si (space group Fd-3m)."]}}, {"method": "SCAN", "program": "VASP 6.6.1", "values": {"formation energy": -0.452}, "notes_on_the_results": {"notes": ["Its formation energy is from fcc Sr (space group Fm-3m, ferromagnetic in SCAN, unlike the real metal), fcc Au (space group Fm-3m) and Si (space group Fd-3m)."]}}, {"method": "r²SCAN+rVV10, corrected for spin–orbit coupling", "program": "our DFT code", "structure_from": "r²SCAN+rVV10", "spin_orbit_shift_from": {"formation energy": "r²SCAN+rVV10+SOC in our DFT code"}, "values": {"formation energy": -0.414}, "vCPU_hours": 0.044, "longest_run": "Our DFT code, r²SCAN+rVV10+SOC single point with density of states (5 atoms, 243 k-points, 1,944-point k-mesh for the density of states): 10 s on 16 vCPUs (AMD EPYC)", "notes_on_the_results": {"notes": ["Its formation energy is from fcc Sr (space group Fm-3m, ferromagnetic in r²SCAN+rVV10, unlike the real metal; the moments lower it by about 8 meV per atom), fcc Au (space group Fm-3m) and Si (space group Fd-3m)."]}}, {"method": "r²SCAN, corrected for spin–orbit coupling", "program": "our DFT code", "structure_from": "r²SCAN", "spin_orbit_shift_from": {"formation energy": "r²SCAN+SOC in our DFT code"}, "values": {"formation energy": -0.398}, "vCPU_hours": 0.058, "longest_run": "Our DFT code, r²SCAN+SOC single point with density of states (5 atoms, 243 k-points, 1,944-point k-mesh for the density of states): 13 s on 16 vCPUs (AMD EPYC)", "notes_on_the_results": {"notes": ["Its formation energy is from fcc Sr (space group Fm-3m, ferromagnetic in r²SCAN, unlike the real metal; the moments lower it by about 8 meV per atom), fcc Au (space group Fm-3m) and Si (space group Fd-3m)."]}}], "hybrid functionals": [{"method": "B3LYP", "program": "our DFT code", "values": {"formation energy": -0.218}, "vCPU_hours": 3.1, "longest_run": "Our DFT code, B3LYP relaxation (5 atoms, 147 k-points, 5 steps): 11 min on 16 vCPUs (AMD EPYC)"}, {"method": "HSE06", "program": "our DFT code", "values": {"formation energy": -0.337}, "vCPU_hours": 3.3, "longest_run": "Our DFT code, HSE06 relaxation (5 atoms, 147 k-points, 4 steps): 12 min on 16 vCPUs (AMD EPYC)", "notes_on_the_results": {"notes": ["Its formation energy is from fcc Sr (space group Fm-3m, ferromagnetic in the lowest state that our search found in HSE06, unlike the real metal; the moments lower it by about 5 meV per atom), fcc Au (space group Fm-3m) and Si (space group Fd-3m)."]}}, {"method": "HSE06+D3", "program": "our DFT code", "values": {"formation energy": -0.429}, "vCPU_hours": 2.5, "longest_run": "Our DFT code, HSE06+D3 relaxation (5 atoms, 147 k-points, 5 steps): 9.3 min on 16 vCPUs (AMD EPYC)", "notes_on_the_results": {"notes": ["Its formation energy is from fcc Sr (space group Fm-3m, ferromagnetic in the lowest state that our search found in HSE06+D3, unlike the real metal; the moments lower it by about 5 meV per atom), fcc Au (space group Fm-3m) and Si (space group Fd-3m)."]}}, {"method": "HSEsol", "program": "our DFT code", "values": {"formation energy": -0.391}, "vCPU_hours": 5.6, "longest_run": "Our DFT code, HSEsol relaxation (5 atoms, 147 k-points, 5 steps): 21 min on 16 vCPUs (Intel Xeon)", "notes_on_the_results": {"notes": ["Its formation energy is from fcc Sr (space group Fm-3m, ferromagnetic in the lowest state that our search found in HSEsol, unlike the real metal), fcc Au (space group Fm-3m) and Si (space group Fd-3m)."]}}, {"method": "PBE0", "program": "our DFT code", "values": {"formation energy": -0.329}, "vCPU_hours": 4.0, "longest_run": "Our DFT code, PBE0 relaxation (5 atoms, 147 k-points, 4 steps): 15 min on 16 vCPUs (AMD EPYC)"}, {"method": "r²SCAN0", "program": "our DFT code", "values": {"formation energy": -0.356}, "vCPU_hours": 5.6, "longest_run": "Our DFT code, r²SCAN0 relaxation (5 atoms, 147 k-points, 4 steps): 21 min on 16 vCPUs (Intel Xeon)", "notes_on_the_results": {"notes": ["Its formation energy is from fcc Sr (space group Fm-3m, ferromagnetic in the lowest state that our search found in r²SCAN0, unlike the real metal), fcc Au (space group Fm-3m) and Si (space group Fd-3m)."]}}, {"method": "r²SCANh", "program": "our DFT code", "values": {"formation energy": -0.369}, "vCPU_hours": 1.5, "longest_run": "Our DFT code, r²SCANh relaxation (5 atoms, 147 k-points, 4 steps): 5.2 min on 16 vCPUs (Intel Xeon)", "notes_on_the_results": {"notes": ["Its formation energy is from fcc Sr (space group Fm-3m, ferromagnetic in the lowest state that our search found in r²SCANh, unlike the real metal; the moments lower it by about 15 meV per atom), fcc Au (space group Fm-3m) and Si (space group Fd-3m)."]}}, {"method": "HSE06, corrected for spin–orbit coupling", "program": "our DFT code", "structure_from": "HSE06", "spin_orbit_shift_from": {"formation energy": "r²SCAN+SOC in our DFT code"}, "values": {"formation energy": -0.358}, "vCPU_hours": 0.067, "longest_run": "Our DFT code, r²SCAN+SOC single point with density of states (5 atoms, 243 k-points, 1,944-point k-mesh for the density of states): 15 s on 16 vCPUs (Intel Xeon)", "notes_on_the_results": {"notes": ["Its formation energy is from fcc Sr (space group Fm-3m, ferromagnetic in the lowest state that our search found in HSE06, unlike the real metal; the moments lower it by about 5 meV per atom), fcc Au (space group Fm-3m) and Si (space group Fd-3m)."]}}]}, "without_a_value": [{"methods": ["OFR2 in VASP"], "why": "It gave no result. The electrons did not reach self-consistency."}]}